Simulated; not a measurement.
{"formula": "Ca2Pd2Pt6P", "space_group": "Amm2", "property": "optical response and colour of a metal", "method": {"name": "r²SCAN", "program": "dft", "known_error": "In our tests on 21 metals, its reflectance near 633 nm missed the measured one by 4 percentage points in the median, but by 19 to 28 in copper, TiN and AuAl₂, and in an earlier test by 38 in VN."}, "notes": ["The spectrum is that of independent particles, without local fields or spin–orbit coupling. The free electrons' damping isn't calculated, but taken as 0.1 eV. The transitions between bands are smeared by 0.1 eV, and their lifetimes, which would smooth peaks and dips, are left out.", "A reflectance is a flat surface's at normal incidence, and the colour is that of its mirror reflection in daylight. They and ε are means over polarisations. The film is free-standing and has that mean ε, and the sunlight is AM1.5G. The sphere is far smaller than the wavelength, and a value for a range is a mean over photon energy.", "The lowest plasmon is taken as the first energy at which ε₁ rises through zero with an ε₂ under 2, or under 5 if that zero is sharp."], "values": {"unscreened_plasma_energy_of_free_electrons_eV": 3.53, "least_unscreened_plasma_energy_over_polarisations_eV": 2.27, "polarisation_of_plasmon_and_onset": "along a", "lowest_plasmon_eV": null, "interband_onset_eV": null, "reflectance_percent": {"450 nm": 55, "550 nm": 61, "633 nm": 63, "650 nm": 63}, "permittivity_at_633_nm": {"ε1": -8.6, "ε2": 23}, "interband_ε2": {"0.5 eV": 87, "0.75 eV": 52, "1 eV": 38, "1.25 eV": 34, "1.5 eV": 32, "2 eV": 22, "3 eV": 12, "5 eV": 5.3}, "plasmonic_quality_−ε1/ε2_at_633_nm": 0.37, "colour_CIELAB": {"L*": 82, "a*": 0, "b*": 5, "C*": 5}, "sunlight_absorbed_by_an_opaque_piece_percent": 37, "daylight_through_a_10_nm_film_percent": 23, "width_of_hyperbolic_range_eV": 0.0, "absorption_of_a_small_sphere_in_water_um2_per_um3": {"400 to 700 nm": 16, "700 to 1350 nm": 4.4}, "mean_interband_ε2_from_800_to_2500_nm": 44}, "structure": {"cell": {"a": 4.249, "b": 17.417, "c": 5.349}, "sites": [["Ca", "4d", 0, 0.1221, 0], ["Pd", "4e", 0.5, 0.1097, 0.5016], ["Pt", "2a", 0, 0, 0.5172], ["Pt", "2b", 0.5, 0, 0.1346], ["Pt", "4d", 0, 0.2027, 0.4979], ["Pt", "4e", 0.5, 0.2478, 0.241], ["P", "2b", 0.5, 0, 0.7256]], "relaxed_in": "r²SCAN", "starting_structure": "a calculated one, made by putting other elements into a structure from the Materials Project or the Crystallography Open Database and relaxing it with the learned potential PET-OMat"}, "ground_state": {"method": "r²SCAN", "program": "dft", "energy_above_hull_meV_per_atom": 42, "magnetic_order": "none"}, "notes_on_the_results": {"notes": ["The free electrons' plasma energy is 3.53 eV (4.5 along a, 2.3 along b and 3.4 along c). The plasmon is given for light polarised along a, where the crystal conducts best. That polarisation's ε₁ first rises through zero at 6.28 eV, but with an ε₂ of 3.2 that is too damped to count as a plasmon. With such a loss a zero counts only if its width is under a fifth of its energy, and this one's width is 2.86 eV. That polarisation has no plasmon up to 24 eV.", "For light polarised along a, the ε₂ of the transitions between bands is already over 1 at 0.3 eV, the lowest energy that is looked at, so no onset is given.", "At 633 nm, by axis, ε is −12 + 26i along a, −1.1 + 21i along b and −13 + 23i along c. Depending on the polarisation, it reflects 67% along a, 55% along b and 68% along c, a contrast of 13 points.", "The absorption of a small sphere of it in water has no strong, clear peak between 0.5 and 5 eV, but rises to 86 μm² per μm³ by 5 eV. The sphere's plasmon needs ε₁ near −3.5 and a small ε₂.", "From 6.28 eV to 6.78 eV, ε₁ is negative for one polarisation and positive for another, and that is the widest of several such stretches. But to count as hyperbolic it has to be larger in size than ε₂ in both, and no such range is 0.05 eV wide. Within that stretch it comes nearest at 6.60 eV, where ε is 0.38 + 3.4i along a, −0.30 + 3.9i along b and 0.06 + 4.0i along c."]}, "run_times": {"this_property": ["r²SCAN single point with independent-particle optics (11 atoms, 320 k-points, 160-point k-mesh for the optics, 196 bands, k·p interpolation between the k-points): 2.7 min on 4 vCPUs (AMD EPYC)."]}}